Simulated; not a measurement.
{"formula": "La4RuCu", "space_group": "C2/c", "property": "Mössbauer parameters", "of": {"nucleus": "99Ru"}, "method": {"name": "r²SCAN", "program": "dft", "known_error": "In our tests its isomer shifts missed 11 measured ones by 0.06 mm/s on average, of a range of 1.9."}, "notes": ["The parameters are for atoms at rest. Velocities are for the γ ray of 89.4 keV. The coupling is eQVzz, for the excited level's tabulated quadrupole moment Q of +231 mb (Stone, IAEA, INDC(NDS)-0833, 2021).", "The isomer shift is against Ru metal, from the density at the nucleus by a straight line that is fitted to the measured shifts of 11 sites. Four of those are complex ions, which we calculated in salts of our own choice. We haven't compared this nucleus's calculated couplings with measured ones."], "caution": "The crystal's structure or ground state is in some doubt; see the notes after the results.", "structure": {"cell": {"a": 9.12, "b": 14.259, "c": 7.175, "beta": 128.26}, "sites": [["La", "8f", 0.1782, 0.2385, 0.1837], ["La", "8f", 0.2426, 0.0148, 0.7908], ["Ru", "4e", 0, 0.1182, 0.25], ["Cu", "4e", 0, 0.6247, 0.25]], "relaxed_in": "r²SCAN", "starting_structure": "a calculated one from the Alexandria database"}, "values": {"sites": {"Ru": {"isomer_shift_mm_per_s": 0.21, "quadrupole_coupling_mm_per_s": -1.8, "Vzz_1e21_V_per_m2": -23.2, "asymmetry": 0.3, "Vzz_axis": "at 85° to its shortest bond (to La)"}}}, "ground_state": {"method": "r²SCAN", "program": "dft", "energy_above_hull_meV_per_atom": 82, "magnetic_order": "none"}, "notes_on_the_results": {"notes": ["By Löwdin's projections, Ru's d orbitals hold 7.48 electrons, and dxy + dx²−y² − (dxz + dyz)/2 − dz² is −0.07, with z along the axis of Vzz. These counts move charge from anions to cations, so they compare only between sites with like neighbours, and to about 0.03 electron. A positive imbalance makes Vzz more positive, but uneven p orbitals, which aren't counted, often outweigh it.", "The remaining notes are on the crystal's structure and ground state.", "The crystal's relaxation moved far from the starting structure."]}, "run_times": {"this_property": ["r²SCAN single point with electric field gradients, 2 runs (12 atoms): 27 s (288 k-points) and 52 s (540 k-points) on 16 vCPUs (Intel Xeon).", "r²SCAN single point (12 atoms, 288 k-points): 40 s on 16 vCPUs (Intel Xeon).", "Together these used 32 vCPU-minutes."]}}